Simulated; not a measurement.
{"film": "amorphous InGaZnO₄", "defect": "one H in an oxygen vacancy", "method": "Plane-wave PAW DFT in VASP 6.6.1, with the potentials In_d, Ga_d_GW, Zn, O and H, at 450 eV, in a periodic amorphous cell of about 72 metal atoms, made self-consistent at the one k-point (¼, ¼, ¼). Each run begins with a rough one in PBEsol, which in a charged cell gives a BRMIX warning, as it starts from neutral atoms. Every run is a single point at a structure that r²SCAN relaxed in our DFT code, in a cell that a learned potential had quenched. A defect's structure is a minimum from a search about one site. It needn't be the lowest there, nor its charge the stable one. The cell has one defect for about 100 O, and a uniform background cancels any charge. Its O are matched to the perfect film's by the least movement, which also names any vacant site, and a distance from the defect is from the nearest of that site and its H. r²SCAN and LAK are meta-GGAs, and HSE06 is a screened hybrid. A shift is a core electron's binding energy, as XPS sees it, less its element's mean in the perfect cell. An initial-state shift has no hole, and is that of the depth of r²SCAN's 1s level, for the metals too. A shift with the hole comes from the cost in total energy of taking an electron from one atom's O 1s, In 3d, Ga 2p or Zn 2p shell and out of the cell, while the valence electrons relax, without spin, and the atoms and the other core electrons are held. That cost less the 1s level's depth is set against its mean over eight O, or two atoms of that metal, drawn at random from the perfect cell, and the difference is added to the initial-state shift. A defect's cell is aligned with the perfect one on the levels of the half of the atoms that lie furthest from the defect. The atoms described are any hydroxyl's O, the nearest metal to any H on metal and, where electrons are trapped, the nearby metal or pair of metals whose spheres gain most s electrons in r²SCAN. Beside an H, those must also match the metals that hold the electrons in our DFT code. If that leaves no O or no metal, the most changed one is added, which is that within 4 Å whose 1s level the defect moves most, up or down. In, Ga and Zn count as bonded to O within 2.65, 2.35 and 2.5 Å, and to H within 2.45, 2.2 and 2.25, and H to O within 1.3.", "film's_making": "The film is modelled by 8 cubic, periodic and stoichiometric cells of 168 atoms, with no surface and no hydrogen of their own. A learned potential cooled each from a melt, at 10 K/ps from 1,900 to 700 K, at no pressure. r²SCAN relaxed the cells to zero pressure, though a cube keeps a shear stress of about 1 GPa, and aged them: it put a vacancy (neutral, and +2) or a proton at each O, or a hydride beside each metal atom, relaxed, undid that and relaxed again, and kept any form that was over 0.04 eV lower with no O–O or metal–metal bond. A wider search can still find lower ones. A sputtered or ALD film isn't made so, and its structure may differ.", "known_errors": "An initial-state shift can have the wrong sign beside a defect: in our first 450 or so defects, r²SCAN's hole added 0.4 to 1.0 eV at a hydroxyl, and took 0.3 to 1.0 eV from a metal with trapped electrons, 0.2 ± 0.1 from a hydride's metal and 0.1 ± 0.2 from an O beside a vacancy. Beside a charged defect that was alone, with no free carriers, the shifts would be roughly 0.2 eV higher for each positive charge and lower for each negative one, which can be 100% of them, and that isn't added. The few drawn atoms leave the zero of the shifts with a hole unsure by about 0.04 eV, or 8% of a shift of 0.5 eV. In five defects' cells, a cutoff of 600 eV or four k-points moved r²SCAN's shifts by at most 0.01 eV, or 2% of their mean size. Between gases, such shifts were within about 5% of those of PySCF with all electrons, though each metal had only two or three gases. No larger cell was tried, and no second code has repeated a film.", "lab_check": "Against hydroxyls' measured O 1s shifts in eight crystalline hydroxides and oxyhydroxides, r²SCAN's were 14% (0.16 eV) off on average, mostly too small, which passes our bar of 25%. LAK's and HSE06's were 12% off. In amorphous InGaZnO₄, ZnGa₂O₄ and ZnAl₂O₄, seven separations of O 1s from a metal's line, less the same in that metal's own oxide, were 92% (0.23 eV) off in r²SCAN, which misses that bar, though the sources themselves scatter by 0.1 to 0.3 eV. The shifts of metal–metal bonds in GaSe and InSe had the right sign and were 33% too small, but are too few for a test. No shift at a vacancy or a hydride was checked.", "series": "XPS shifts: single H atoms in oxygen vacancies in amorphous InGaZnO₄", "cell": {"name": "cell 1, site 98", "atoms_with_no_defect": "In24 Ga24 Zn24 O96", "side_Å": 12.93, "film's_density_g/cm³": 5.84}, "charge": "−1", "hydrogen_is": "H on metal", "metals_about_the_vacant_site_in_the_perfect_film": "InGaZn", "atoms_within_4_Å_of_the_defect_or_described_below,_by_their_numbers_in_this_cell,_xyz_in_Å": "the vacant site: -0.11 0.44 -0.60; H 167: 0.00 0.00 0.00; Zn 59: 1.39 0.68 0.71; In 15: -0.81 -1.54 -0.79; Ga 42: 0.04 0.96 -2.69; Ga 31: -2.28 0.63 0.83; O 130: -2.65 -0.45 -0.55; O 163: -1.36 0.10 2.34; O 140: -1.84 2.34 0.30; O 112: -1.11 -0.62 -2.96; O 124: 1.96 -0.70 1.89; O 158: 0.63 3.14 -1.25; O 150: 0.73 2.32 1.61; Ga 39: 2.46 0.31 -2.00; O 162: -1.62 2.01 -2.57; O 96: -0.23 -2.68 1.20; O 111: 2.71 1.34 -0.50; Ga 41: -0.22 3.27 0.33; O 108: 0.80 -2.63 -1.50; In 4: 0.25 -1.44 2.81; O 138: 3.40 -1.25 -1.31; In 19: -0.41 1.84 3.37; O 144: -2.19 -3.14 -0.56; Zn 53: -2.90 0.59 -3.30; Zn 69: 1.11 -3.76 0.05; In 2: -3.08 2.95 -1.31", "about_this_form": ["A wider search in r²SCAN has since found a lower form at this site and charge.", "In r²SCAN this form's highest filled level lies over the conduction edge or within 0.3 eV of it, so in a larger cell the band may take its electrons.", "Its H is bonded as at charge +1, and metals nearby trap the two further electrons. Except in Ga-rich films with no In, such forms nearly always lie over their site's form at +1 in HSE06, even with the Fermi level at the conduction edge."], "atoms": [{"line": "O 1s of atom 158", "is": "the most changed O within 4 Å", "neighbours_(and_how_many_O_each_metal_has)": "Ga at 1.79 Å (4 O), Ga at 1.80 Å (4 O)", "from_the_defect_Å": 2.88, "in_the_perfect_film": "Ga at 1.83 Å (4 O), Ga at 1.84 Å (4 O), Ga at 2.11 Å (5 O)", "moved_from_there_Å": 0.22, "initial-state_shift_in_r²SCAN_eV": -0.58, "of_which_the_change_from_the_perfect_film_eV": -0.64, "shift_with_the_hole_eV": {"r²SCAN": -0.46, "LAK": -0.44, "HSE06": -0.49}}, {"line": "Zn 2p of atom 59", "is": "the nearest metal to an H on metal", "neighbours": "O at 1.90, 1.91 and 1.98 Å; H at 1.70 Å; nearest metal Ga at 2.94 Å", "from_the_defect_Å": 1.7, "in_the_perfect_film": "O at 1.91, 1.93, 1.95 and 2.07 Å; nearest metal Ga at 3.09 Å", "moved_from_there_Å": 0.25, "initial-state_shift_in_r²SCAN_eV": 0.31, "of_which_the_change_from_the_perfect_film_eV": 0.56, "shift_with_the_hole_eV": {"r²SCAN": -0.12, "LAK": -0.17, "HSE06": -0.17}}, {"line": "Ga 2p of atom 42", "is": "a metal with a share of the trapped electrons", "neighbours": "O at 1.92, 1.97 and 1.98 Å; nearest metal Ga at 2.60 Å", "from_the_defect_Å": 2.16, "in_the_perfect_film": "O at 1.86, 1.88, 1.89, 2.09 and 2.11 Å; nearest metal Zn at 2.96 Å", "moved_from_there_Å": 0.56, "s_electrons_gained_in_r²SCAN": 0.16, "initial-state_shift_in_r²SCAN_eV": -0.16, "of_which_the_change_from_the_perfect_film_eV": -0.16, "shift_with_the_hole_eV": {"r²SCAN": -0.69, "LAK": -0.69, "HSE06": -0.74}}, {"line": "Ga 2p of atom 39", "is": "a metal with a share of the trapped electrons", "neighbours": "O at 1.84, 1.84 and 1.94 Å; nearest metal Ga at 2.60 Å", "from_the_defect_Å": 2.92, "in_the_perfect_film": "O at 1.81, 1.85, 1.86 and 1.91 Å; nearest metal Ga at 3.05 Å", "moved_from_there_Å": 1.19, "s_electrons_gained_in_r²SCAN": 0.07, "initial-state_shift_in_r²SCAN_eV": -0.23, "of_which_the_change_from_the_perfect_film_eV": -0.09, "shift_with_the_hole_eV": {"r²SCAN": -0.68, "LAK": -0.73, "HSE06": -0.72}}], "other_atoms_within_4_Å": {"columns": "the atom (and its neighbours), its distance from the defect in Å, its initial-state shift in r²SCAN, and the change in that from the perfect film, in eV", "rows": ["In 15 (5 O and 1 H, was 6 O) 1.91 -0.13 0.13", "Ga 31 (4 O) 2.50 -0.24 -0.20", "O 130 (InGaZn, was InGaZn2) 2.69 -0.35 -0.28", "O 163 (In2GaZn) 2.71 0.03 0.02", "O 140 (InGa2, was InGa2Zn) 2.72 0.14 0.00", "O 112 (InGa2Zn) 2.77 0.01 0.19", "O 124 (In2Zn) 2.81 -0.37 -0.09", "O 150 (In2GaZn) 2.92 0.38 0.03", "O 162 (In2GaZn) 2.93 -0.27 0.04", "O 96 (In3Zn) 2.95 -0.47 0.01", "O 111 (InGaZn) 2.96 -0.26 -0.16", "Ga 41 (4 O) 2.98 -0.29 -0.23", "O 108 (InGaZn) 3.14 -0.28 0.06", "In 4 (5 O) 3.17 -0.24 -0.01", "O 138 (Ga2Zn) 3.85 -0.18 -0.07", "In 19 (6 O) 3.86 0.21 -0.10", "O 144 (In2Zn2) 3.86 -0.60 -0.21", "Zn 53 (5 O) 3.89 -0.39 -0.11", "Zn 69 (4 O) 3.92 -0.22 0.06", "In 2 (5 O) 3.95 -0.09 0.08"]}, "initial-state_shifts_in_r²SCAN_of_the_cell's_95_O": {"mean_change_from_the_perfect_film_of_the_13_within_4_Å_eV": -0.09, "greatest_eV": {"here": 0.93, "at_the_same_sites_in_the_perfect_film": 0.9}, "number_over_+0.8_eV": {"here": 1, "at_the_same_sites_in_the_perfect_film": 1}}, "rough_addition_to_the_shifts_beside_the_defect_if_it_were_alone,_with_no_background_or_free_carriers,_as_a_point_charge_in_the_film's_calculated_static_permittivity_eV": -0.2, "mean_seconds_for_one_hole_on_16_vCPUs,_with_the_last_two_starting_from_r²SCAN's_orbitals": {"the start in PBEsol": 270, "r²SCAN": 426, "LAK": 469, "HSE06": 2569}, "run_times": ["r²SCAN ground state, with core levels and field gradients, in VASP, 2 runs (168 atoms): 577 to 796 s each on 16 vCPUs (AMD EPYC, Intel Xeon).", "single points with a core hole in r²SCAN, then LAK, then HSE06, in VASP, 4 runs (168 atoms): 2,818 to 4,519 s each on 16 vCPUs (AMD EPYC, Intel Xeon).", "LAK ground state, with core levels and field gradients, in VASP (168 atoms): 630 s on 16 vCPUs (AMD EPYC).", "HSE06 ground state, with core levels and field gradients, in VASP (168 atoms): 4,241 s on 16 vCPUs (AMD EPYC)."]}